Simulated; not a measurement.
{"formula": "LaSnTe3", "space_group": "C2/m", "property": "electric field gradients and quadrupole couplings", "method": {"name": "r²SCAN+rVV10", "program": "dft", "known_error": "In our tests on 74 crystals, 83 quadrupole couplings of various elements lay typically 10% from the measured ones, and within 25% four times in five, though small ones can be far off."}, "notes": ["The gradients are for atoms at rest. Vzz is the tensor's principal value of largest size. A coupling is the size of eQVzz/h, for the isotope's tabulated quadrupole moment Q (Stone, IAEA, INDC(NDS)-0833, 2021). A site's number counts its element's sites in the structure's order.", "Spin–orbit coupling is left out, which can move the gradients at and beside Sn and Te. In our tests it moved some heavy elements' by next to nothing, and Bi's in Bi₂Se₃ by over half."], "caution": "Some of these results are doubtful; see the notes after them.", "structure": {"cell": {"a": 18.553, "b": 4.657, "c": 8.512, "beta": 105.06}, "sites": [["La", "4i", 0.2213, 0, 0.2481], ["Sn", "4i", 0.4577, 0, 0.2993], ["Te", "4i", 0.0336, 0, 0.1686], ["Te", "4i", 0.1611, 0, 0.5731], ["Te", "4i", 0.3375, 0, 0.0135]], "relaxed_in": "r²SCAN+rVV10", "starting_structure": "a calculated one from the Alexandria database"}, "values": {"sites": {"La": {"Vzz_1e21_V_per_m2": -3.68, "asymmetry": 0.9, "Vzz_axis": "at 49° to its shortest bond (to Te)", "isotope": "139La", "quadrupole_coupling_size_MHz": 18.3, "highest_NQR_line_MHz": 3.59}, "Sn": {"Vzz_1e21_V_per_m2": -14.2, "asymmetry": 0.07}, "Te1": {"Vzz_1e21_V_per_m2": 55.3, "asymmetry": 0.23}, "Te2": {"Vzz_1e21_V_per_m2": 5.79, "asymmetry": 0.2}, "Te3": {"Vzz_1e21_V_per_m2": 28.8, "asymmetry": 0.15}}}, "ground_state": {"method": "r²SCAN+rVV10", "program": "dft", "energy_above_hull_meV_per_atom": 111, "magnetic_order": "none"}, "notes_on_the_results": {"notes": ["Where the asymmetry is near 1, Vzz's sign and axis say little.", "The remaining notes are on the crystal's structure and ground state.", "In r²SCAN+rVV10, a gap as narrow as this crystal's is often half the real one, or less."]}, "run_times": {"this_property": ["r²SCAN+rVV10 single point with electric field gradients (10 atoms, 135 k-points): 14 s on 16 vCPUs (AMD EPYC)."]}}